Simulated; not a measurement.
{"formula": "Ag3CuCl8", "space_group": "C2/m", "property": "refractive index and optical absorption", "method": {"name": "r²SCAN+rVV10 by independent particles, moved to HSE06's gap, without excitons, local fields, phonons or spin–orbit coupling", "program": "dft", "known_error": "We have no test on magnets, and in our tests on 54 other crystals with direct gaps over 1.2 eV, it missed the refractive index measured below the gap by 3% on average."}, "notes": ["HSE06 can hold up moments and open a false gap in a compound of more than divalent copper that is really a metal.", "The onsets share the error of HSE06's gap. In our tests on 44 magnetic insulators of 3d metals, HSE06 missed the measured gap, mostly an edge of absorption, by 0.7 eV on average, and was usually too wide.", "The remaining notes are on the crystal's structure and ground state.", "r²SCAN binds monovalent Cu in halides too weakly against divalent Cu and the metal, by 0.3 to 0.5 eV for each Cu atom in our tests against measurement. So it makes the real CuCl, CuBr and CuI unstable, and halides with less Cu too stable.", "A non-collinear magnetic order, of which none was calculated, may be lower.", "Without a U, the gap in r²SCAN+rVV10 of a compound with moments on an open d shell can be several times too narrow.", "r²SCAN+rVV10 can choose the wrong magnetic order, or give one to a crystal that really has none."], "caution": "Some of these results are doubtful; see the notes after them.", "structure": {"cell": {"a": 13.231, "b": 6.984, "c": 6.75, "beta": 116.14}, "sites": [["Ag", "2a", 0, 0, 0], ["Ag", "4f", 0.25, 0.25, 0.5], ["Cu", "2b", 0, 0.5, 0], ["Cl", "4i", 0.2517, 0, 0.2471], ["Cl", "4i", 0.2477, 0, 0.7532], ["Cl", "8j", -0.0051, 0.2683, 0.2336]], "relaxed_in": "r²SCAN+rVV10", "starting_structure": "a calculated one from the Alexandria database"}, "values": {"refractive_index_at_long_wavelengths": 2.68, "electronic_permittivity": 7.64, "refractive_index_at_589_nm": 0.93, "refractive_index_at_589_nm_by_polarisation": {"at 9° from c": 0.53, "at 9° from b": 0.35, "perpendicular to the bc plane": 1.9}, "birefringence_at_long_wavelengths": 1.542, "birefringence_at_589_nm": 1.543, "abbe_number": null, "onset_of_direct_absorption_at_1_per_μm_eV": 1.53, "onset_above_band_gap_eV": 0.05, "onset_of_direct_absorption_at_10_per_μm_eV": 1.6, "direct_absorption_at_589_nm_per_μm": 29, "efficiency_of_an_ideal_solar_cell_0.5_μm_thick_by_direct_absorption_percent": 30.3}, "ground_state": {"method": "r²SCAN+rVV10", "program": "dft", "energy_above_hull_meV_per_atom": 8, "magnetic_order": "antiferromagnetic"}, "notes_on_the_results": {"notes": ["Every transition is moved up by 1.02 eV, which makes the least direct gap 1.53 eV, as in HSE06. The band gap in HSE06 is 1.49 eV, and without phonons nothing is absorbed between the two.", "The transition across r²SCAN+rVV10's least direct gap is weak: its Kane energy 2|p|²/m is 0.02 eV, as a mean over polarisations. No transition at that point up to 3.0 eV higher has a mean Kane energy of 1 eV. But absorption is strong just above that gap, so the transition across the least direct gap doesn't describe the edge.", "Some polarisation reaches 1 per μm at 1.53 eV, and at 1.77 eV all of them do, a spread of 0.24 eV. The first polarisation lies nearly perpendicular to the ac plane and the last perpendicular to the bc plane, 88° apart.", "Up to 9 eV, the mean ε₂, smoothed by 0.1 eV, has peaks of 26 at 1.7 eV, 2.0 at 2.5 eV and 6.4 at 3.3 eV.", "Light of 589 nm lies above the direct gap, so the index there is the real part of a complex one, which we haven't tested and which can change fast with the wavelength. The mean index doesn't rise from 656 nm to 486, where it is 1.42 and 1.38, so it has no Abbe number.", "The mean indices, the absorption, its onsets and the efficiency are from n and k averaged over the three principal polarisations, whose permittivities are the eigenvalues of the complex tensor. The electronic permittivity is the mean of those eigenvalues in the static limit, and so needn't be the mean index squared. At 589 nm the three polarisations have indices of 0.34, 0.54 and 1.89, and coefficients 4πk/λ of 39, 45 and 1.7 per μm. The onsets that are given for single polarisations are for linear ones, which needn't be these. Where the polarisations differ much, a real film or powder can be far from their mean, depending on its grains' size and orientation. For the first polarisation, ε₁ is negative, and a flat face would reflect 73% of the light, so the coefficient says how fast light dies away inside the crystal, and not how much of a beam is absorbed. For the second polarisation, ε₁ is negative, and a flat face would reflect 68% of the light, so the coefficient says how fast light dies away inside the crystal, and not how much of a beam is absorbed. Strong transitions at lower photon energies push at least one polarisation's ε₁ near or below zero there. Local fields and those transitions' lifetimes would move and weaken that resonance, so the values at this wavelength are only rough.", "Sunlight (AM1.5G) offers 29.4 mA/cm² above the band gap of 1.49 eV, of which a film 500 nm thick on a mirror, with no reflection at its front, absorbs 27.7. With only the radiative loss of a perfect absorber with that gap, a film's efficiency would be 30.3%. That is as uncertain as the absorption near the edge.", "The shift exceeds the gap that it corrects, so the strength of the absorption near the edge is uncertain. Where that absorption is strong, the index is uncertain too, even at long wavelengths. In a magnet one shift for all transitions is crude, and those within an ion's own shell, which colour many such crystals, are missing. Its magnetic order, with its orbitals, has less symmetry than the given structure, and so adds to any difference between polarisations. Domains, or warmth, would average that part out. Local fields would lower the index and the absorption most for light polarised perpendicular to its layers. In our tests on four layered semiconductors, that index less the one within the layers was 0.2 to 0.6 too high, so a large birefringence may be half the real one, and a small one many times too small or of the wrong sign.", "The remaining notes are on the crystal's structure and ground state.", "In its magnetic order, a distortion shifts atoms by up to 0.01 Å, which is averaged out in the structure that is given."]}, "run_times": {"this_property": ["HSE06 single point with band energies (24 atoms, 18 k-points, bands at 9 k-points, spin-polarised): 2.4 min on 32 vCPUs (Intel Xeon).", "r²SCAN+rVV10 single point with independent-particle optics (24 atoms, 72 k-points, 236 bands, k·p interpolation between the k-points, spin-polarised): 4.8 min on 16 vCPUs (Intel Xeon).", "r²SCAN+rVV10 single point with independent-particle optics (24 atoms, 72 k-points, 1 k-point for the optics, 35 empty bands, spin-polarised): 2.2 min on 16 vCPUs (Intel Xeon).", "Together these used 3.1 vCPU-hours."]}}